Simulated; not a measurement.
{"formula": "Ba2YV3O11", "space_group": "P2_1/c", "property": "spin–orbit splittings at the band edges", "method": {"name": "r²SCAN with spin–orbit coupling", "program": "dft", "known_error": "In our tests on 11 semiconductors with no atom heavier than tellurium, r²SCAN's split-off energies were typically 5% under the measured ones (in Carrier and Wei, arXiv:cond-mat/0403409), while its gaps are usually too narrow, and its spin splittings have had only one test against measurement (Sakano et al., arXiv:1205.3005)."}, "notes": ["The bands, and so the gap, were made self-consistent with spin–orbit coupling, with no atom moved.", "The crystal has an inversion, which with time reversal keeps every level twofold, so no band's spins are split.", "Coordinates of k are in the reciprocal axes of the conventional cell.", "The remaining notes are on the crystal's structure and ground state.", "In our tests on thirteen oxides of pentavalent V, the gap in r²SCAN was from 13% narrower than the measured one to 30% wider, and more often wider."], "values": {"r²SCAN_gap_without_the_coupling_eV": 3.86, "r²SCAN_gap_with_the_coupling_eV": 3.86, "valence_top_at": "near k = (0, 0.42, 0)", "conduction_bottom_at": "near k = (0, 0.42, 0)", "valence_spin_splitting_meV": 0, "valence_spin_splitting_coefficient_α_eV_Å": 0, "conduction_spin_splitting_meV": 0, "conduction_spin_splitting_coefficient_α_eV_Å": 0}, "structure": {"cell": {"a": 12.334, "b": 7.672, "c": 11.171, "beta": 104.03}, "sites": [["Ba", "4e", 0.0535, 0.2445, 0.3916], ["Ba", "4e", 0.2735, 0.7252, 0.9462], ["Y", "4e", 0.4888, 0.0099, 0.2177], ["V", "4e", 0.181, 0.0166, 0.1752], ["V", "4e", 0.1911, 0.022, 0.6776], ["V", "4e", 0.4074, 0.2449, 0.9802], ["O", "4e", 0.1068, 0.5607, 0.7708], ["O", "4e", 0.1191, 0.5618, 0.0436], ["O", "4e", 0.1218, 0.5588, 0.5352], ["O", "4e", 0.1325, 0.5541, 0.286], ["O", "4e", 0.1645, 0.2518, 0.6684], ["O", "4e", 0.2877, 0.1455, 0.449], ["O", "4e", 0.3141, 0.5589, 0.723], ["O", "4e", 0.3271, 0.5434, 0.2079], ["O", "4e", 0.3865, 0.0297, 1.0029], ["O", "4e", 0.4801, 0.2317, 0.3634], ["O", "4e", 0.4927, 0.2006, 0.6233]], "relaxed_in": "r²SCAN", "starting_structure": "a calculated one from the Materials Project"}, "ground_state": {"method": "r²SCAN", "program": "dft", "energy_above_hull_meV_per_atom": 8, "magnetic_order": "none"}, "notes_on_the_results": {"notes": ["Without the coupling, neither edge is a threefold level that lies clear of the other bands, so no split-off energy is given."]}, "run_times": {"this_property": ["r²SCAN+SOC single point with band energies (68 atoms, 12 k-points, with a search for the band edges over many further k-points): 2.8 min on 16 vCPUs (Intel Xeon)."]}}